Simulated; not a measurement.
{"formula": "Y3Ni8Pt", "space_group": "R3m", "property": "Bader charges", "method": {"name": "r²SCAN, with Bader's analysis of the density", "program": "our DFT code", "known_error": "In our tests on over 100 crystals, our DFT code's and VASP's mean charges of an element differed by 0.01 e in the median, and by about 0.3 e at most, in perchlorates, where our DFT code's match a calculation with all the electrons."}, "notes": ["Sites are numbered by element in the order of the structure's list, and are given only where an element's atoms differ by 0.05 e or more.", "A Bader charge is not an oxidation state: in a salt it's usually smaller, and in an alloy it also counts how the atoms share the space.", "Our own script averages the atoms' charges, and gives any maximum of the density on a bond between two like atoms of a non-metal or metalloid to those atoms.", "Electrons between the atoms, as in an electride, count as an atom's unless the density has a maximum there.", "The values leave out spin–orbit coupling."], "caution": "The crystal's structure or ground state is in some doubt; see the notes after the results.", "values": {"mean_charges_e": {"Y": 1.58, "Ni": -0.47, "Pt": -1.02}, "charges_of_unlike_sites_e": {"Y1": 1.65, "Y2": 1.54, "Y3": 1.55, "Ni1": -0.22, "Ni2": -0.66, "Ni3": -0.5, "Ni4": -0.45}, "mean_basin_volumes_Å3": {"Y": 13.7, "Ni": 13.7, "Pt": 20.8}}, "structure": {"cell": {"a": 4.944, "c": 24.374}, "sites": [["Y", "3a", 0, 0, 0], ["Y", "3a", 0, 0, 0.1309], ["Y", "3a", 0, 0, 0.5189], ["Ni", "3a", 0, 0, 0.3198], ["Ni", "3a", 0, 0, 0.82], ["Ni", "9b", 0.1682, 0.8318, 0.4023], ["Ni", "9b", 0.1687, 0.8313, 0.9037], ["Pt", "3a", 0, 0, 0.6382]], "relaxed_in": "r²SCAN", "starting_structure": "a calculated one from the Alexandria database"}, "ground_state": {"method": "r²SCAN", "program": "our DFT code", "energy_above_hull_meV_per_atom": 93, "magnetic_order": "ferromagnetic"}, "notes_on_the_results": {"notes": ["The remaining notes are on the crystal's structure and ground state.", "DFT often gives a metal weak moments that the real one lacks, so this one's may not be real."]}, "run_times": {"this_property": ["Our DFT code, r²SCAN single point with Bader charges (12 atoms, 500 k-points, spin-polarised): 31 s on 16 vCPUs (AMD EPYC)."]}}